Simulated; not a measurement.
{"formula": "C8H20N14Ni", "space_group": "P-1", "property": "band gap", "method": {"name": "HSE06, without phonons or spin–orbit coupling", "program": "dft", "known_error": "In our tests on 44 magnetic insulators of 3d metals, HSE06 missed the measured gap, mostly an edge of absorption, by 0.7 eV on average, and was usually too wide."}, "notes": ["The least direct gap is taken within one spin.", "HSE06 can open a false gap in a magnetic chalcogenide, pnictide or intermetallic compound of V, Cr, Fe, Co or Ni that is really a metal, or make a real gap far too wide: in one of our tests three times the measured one.", "Coordinates of k are in the reciprocal axes of the conventional cell.", "The remaining notes are on the crystal's structure and ground state.", "r²SCAN+rVV10 can choose the wrong magnetic order, or give one to a crystal that really has none."], "caution": "The crystal's structure or ground state is in some doubt; see the notes after the results.", "structure": {"cell": {"a": 6.69, "b": 8.062, "c": 8.139, "alpha": 114.18, "beta": 113.6, "gamma": 97.9}, "sites": [["Ni", "1a", 0, 0, 0], ["C", "2i", 0.0583, 0.2373, 0.4855], ["C", "2i", 0.1917, 0.8943, 0.6857], ["C", "2i", 0.1784, 0.3663, 0.4339], ["C", "2i", 0.3478, 0.6306, 0.0959], ["N", "2i", 0.1694, 0.7845, 0.2272], ["N", "2i", 0.1802, 0.8309, 0.0902], ["N", "2i", 0.2003, 0.0525, 0.8673], ["N", "2i", 0.2505, 0.2582, 0.2847], ["N", "2i", 0.2734, 0.6578, 0.2328], ["N", "2i", 0.2921, 0.7374, 0.006], ["N", "2i", 0.4617, 0.5013, 0.06], ["H", "2i", 0.0561, 0.3303, 0.6266], ["H", "2i", 0.0599, 0.4279, 0.3626], ["H", "2i", 0.1328, 0.1423, 0.8216], ["H", "2i", 0.1608, 0.1495, 0.5224], ["H", "2i", 0.2808, 0.9542, 0.6239], ["H", "2i", 0.2843, 0.8088, 0.7386], ["H", "2i", 0.3117, 0.3507, 0.2456], ["H", "2i", 0.3297, 0.4872, 0.5786], ["H", "2i", 0.3717, 0.1349, 0.9773], ["H", "2i", 0.3886, 0.2261, 0.3602]], "relaxed_in": "r²SCAN+rVV10", "starting_structure": "a measured one from the Crystallography Open Database"}, "values": {"band_gap_eV": 2.27, "gap_type": "indirect", "valence_top_at": "zone-boundary point k = (0.5, 0, −0.5)", "conduction_bottom_at": "zone-boundary point k = (0, 0.5, 0)", "least_direct_gap_eV": 2.36, "least_direct_gap_at": "Γ"}, "ground_state": {"method": "r²SCAN+rVV10", "program": "dft", "energy_above_hull_meV_per_atom": 190, "band_gap_eV": 0.8, "magnetic_order": "ferromagnetic", "kind_of_order_is_decided_in_this_method": false}, "notes_on_the_results": {"notes": ["Both edges belong to the majority spin.", "The remaining notes are on the crystal's structure and ground state.", "Its volume ends 7% smaller than in the measured structure from which it began. The calculation leaves out thermal and zero-point expansion.", "The magnetic order is undecided, since the lowest states are too close to rank with confidence.", "The gap depends on the order: in r²SCAN+rVV10 and on the same k-points, another state, with opposed spins and no net moment, has a gap that is 0.08 eV wider."]}, "run_times": {"this_property": ["HSE06 single point with band energies (43 atoms, 3×3×3 k-mesh, bands at 7 k-points, spin-polarised): 62 s on 16 vCPUs (AMD EPYC)."]}}